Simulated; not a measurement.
{"film": "amorphous In–Ga–Zn oxide (In:Ga:Zn = 2:1:1)", "defect": "an oxygen vacancy", "method": "Plane-wave PAW DFT in VASP 6.6.1, with the potentials In_d, Ga_d_GW, Zn, O and H, at 450 eV, in a periodic amorphous cell of about 72 metal atoms, made self-consistent at the one k-point (¼, ¼, ¼). Each run begins with a rough one in PBEsol, which in a charged cell gives a BRMIX warning, as it starts from neutral atoms. Every run is a single point at a structure that r²SCAN relaxed in our DFT code, in a cell that a learned potential had quenched. A defect's structure is a minimum from a search about one site. It needn't be the lowest there, nor its charge the stable one. The cell has one defect for about 100 O, and a uniform background cancels any charge. Its O are matched to the perfect film's by the least movement, which also names any vacant site, and a distance from the defect is from the nearest of that site and its H. r²SCAN and LAK are meta-GGAs, and HSE06 is a screened hybrid. A hyperfine coupling, as ESR or ENDOR sees it, is between the cell's one unpaired electron and a nucleus, with the atoms at rest, scalar relativity and no spin–orbit coupling. It has an isotropic (Fermi contact) part and a dipolar one, and its principal values include both. The core's polarisation is included for O, and left out for the metals. The nuclear g-factors are 5.586 for ¹H, −0.758 for ¹⁷O, 1.231 for ¹¹⁵In, 1.344 for ⁶⁹Ga and 0.350 for ⁶⁷Zn, from PySCF's table. An atom's spin is that within its own sphere, so the atoms' spins add up to less than one, and H's small sphere holds only about 37% of a neutral H atom's. The spread is the share of the atoms over which the spin lies, by the participation ratio of their spins' sizes. The pattern's standard deviation is that in field of all the ESR lines together, resolved splittings included, from the couplings of all the cell's In, Ga and H, taken as those isotopes, over all directions, at a g of 2 and in a much greater field. It isn't one line's width, and where one nucleus gives most of it, ESR may see separate lines. In, Ga and Zn count as bonded to O within 2.65, 2.35 and 2.5 Å, and to H within 2.45, 2.2 and 2.25, and H to O within 1.3.", "film's_making": "The film is modelled by 8 cubic, periodic and stoichiometric cells of 171 atoms, with no surface and no hydrogen of their own. A learned potential cooled each from a melt, at 10 K/ps from 1,900 to 700 K, at no pressure. r²SCAN relaxed the cells to zero pressure, though a cube keeps a shear stress of about 1 GPa, and aged them: it put a vacancy (neutral, and +2) or a proton at each O, or a hydride beside each metal atom, relaxed, undid that and relaxed again, and kept any form that was over 0.04 eV lower with no O–O or metal–metal bond. A wider search can still find lower ones. A sputtered or ALD film isn't made so, and its structure may differ.", "known_errors": "Such a form is almost never the stable one, and many sites have none. Of about 2,100, 99% lay over the mean of the two neighbouring charges in HSE06, and a neutral H atom by 1.7 to 3.2 eV. In eight small radicals in r²SCAN, each element's largest principal values were on average within 3% of those of PySCF with all electrons. In another, whose spin lies in a p orbital of O, r²SCAN's isotropic part there was 50% too large, and HSE06's 4%. At a Zn with spin in its d shell, the core's term that is left out can exceed the isotropic coupling. In six defects' cells in r²SCAN, four k-points moved the largest isotropic coupling by at most 3%, though in three the gap closed, so a larger cell, which wasn't tried, might not hold the electron so. LAK's and HSE06's values are at r²SCAN's structure, and would differ at their own. No second code has repeated a film.", "lab_check": "Against the largest principal values at ten nuclei, of interstitial Zn in ZnSe, H in CaF₂, muonium in MgO and the radicals ZnH, GaO and InO, HSE06's median miss was 5%, with eight within 30%, which passes our bars of 15% and three quarters. r²SCAN's was 5%, and LAK's 6%. But the only Ga and In among them, in GaO and InO, were 46 and 68% too small in HSE06, 30 and 44% in r²SCAN, and 10 and 12% in LAK. We found no measured coupling of a vacancy, or in a film.", "series": "Hyperfine couplings: oxygen vacancies in amorphous In–Ga–Zn oxide (In:Ga:Zn = 2:1:1)", "cell": {"name": "cell 1, site 85", "atoms_with_no_defect": "In36 Ga18 Zn18 O99", "side_Å": 13.07, "film's_density_g/cm³": 6.1}, "charge": "+1", "metals_about_the_vacant_site_in_the_perfect_film": "In3Ga", "atoms_within_4_Å_of_the_defect_or_described_below,_by_their_numbers_in_this_cell,_xyz_in_Å": "the vacant site: 0.00 0.00 0.00; In 1: 0.21 -0.89 -1.71; In 27: -0.78 -0.35 1.79; O 91: 1.13 0.83 1.64; O 146: -1.62 1.29 0.98; Ga 50: 1.72 1.60 0.08; O 93: 2.04 0.44 -1.31; O 85: -1.66 0.41 -1.94; In 19: -1.39 2.21 -0.93; O 107: 0.57 2.90 -0.71; O 144: 0.42 -1.84 2.57; Zn 70: 2.35 -1.14 1.98; O 162: 2.01 -2.45 -1.51; O 125: 0.44 0.01 -3.63; O 72: -2.45 -1.57 2.22; O 169: -0.65 -2.58 -2.74; O 102: 3.78 -0.61 0.78; In 23: -3.95 0.43 -2.26; In 32: 0.76 2.35 3.16", "about_this_form": ["In r²SCAN this form's highest filled level lies over the conduction edge or within 0.6 eV of it, so in a larger cell the band may take its electrons."], "electrons": "one more than O²⁻, OH⁻, H⁻ and H₂ need", "spin's_spread": {"r²SCAN": 0.051, "LAK": 0.046, "HSE06": 0.037}, "atom_with_the_most_spin_in_its_sphere": {"r²SCAN": "In 1", "LAK": "In 1", "HSE06": "In 1"}, "nuclei,_which_are_any_H_and_the_atoms_with_the_most_spin_or_contact_density": [{"nucleus": "¹¹⁵In of atom 1", "neighbours": "O at 2.13, 2.16, 2.28, 2.29 and 2.39 Å; nearest metal Ga at 3.21 Å", "from_the_defect_Å": 1.94, "in_the_perfect_film": "O at 2.05, 2.06, 2.10, 2.26 and 2.27 Å; nearest metal Ga at 3.20 Å", "moved_from_there_Å": 0.43, "spin_in_s,_p_and_d": {"r²SCAN": "0.127 0.061 0.002", "LAK": "0.138 0.067 -0.001", "HSE06": "0.151 0.062 0.004"}, "isotropic_coupling_MHz": {"r²SCAN": 3939, "LAK": 4006, "HSE06": 4307}, "principal_values_MHz": {"r²SCAN": [3874, 3876, 4067], "LAK": [3933, 3935, 4148], "HSE06": [4237, 4238, 4447]}}, {"nucleus": "¹⁷O of atom 85", "neighbours_(and_how_many_O_each_metal_has)": "In at 2.09 Å (5 O), Ga at 2.11 Å (5 O), In at 2.28 Å (5 O), In at 2.31 Å (6 O)", "from_the_defect_Å": 2.58, "in_the_perfect_film": "Ga at 1.97 Å (5 O), In at 2.03 Å (5 O), In at 2.07 Å (6 O)", "moved_from_there_Å": 0.49, "spin_in_s,_p_and_d": {"r²SCAN": "0.008 0.044 0.000", "LAK": "0.008 0.049 0.000", "HSE06": "0.008 0.043 0.000"}, "isotropic_coupling_MHz": {"r²SCAN": -68.4, "LAK": -70.8, "HSE06": -73.9}, "principal_values_MHz": {"r²SCAN": [-59.7, -59.9, -85.5], "LAK": [-61.8, -62.3, -88.3], "HSE06": [-64.8, -65.0, -91.9]}}, {"nucleus": "¹⁷O of atom 93", "neighbours_(and_how_many_O_each_metal_has)": "Ga at 1.84 Å (4 O), Zn at 2.00 Å (4 O), In at 2.27 Å (5 O), In at 2.29 Å (5 O)", "from_the_defect_Å": 2.46, "in_the_perfect_film": "Ga at 1.92 Å (5 O), Zn at 1.94 Å (4 O), In at 2.19 Å (5 O), In at 2.27 Å (5 O)", "moved_from_there_Å": 0.3, "spin_in_s,_p_and_d": {"r²SCAN": "0.007 0.037 0.000", "LAK": "0.007 0.040 0.000", "HSE06": "0.008 0.037 0.000"}, "isotropic_coupling_MHz": {"r²SCAN": -65.0, "LAK": -65.1, "HSE06": -70.2}, "principal_values_MHz": {"r²SCAN": [-57.6, -57.8, -79.5], "LAK": [-57.7, -57.9, -79.7], "HSE06": [-62.3, -62.5, -85.8]}}, {"nucleus": "¹¹⁵In of atom 27", "neighbours": "O at 2.01, 2.07, 2.12, 2.25 and 2.29 Å; nearest metal Zn at 3.10 Å", "from_the_defect_Å": 1.98, "in_the_perfect_film": "O at 2.08, 2.14, 2.20, 2.23, 2.24 and 2.24 Å; nearest metal In at 3.16 Å", "moved_from_there_Å": 0.33, "spin_in_s,_p_and_d": {"r²SCAN": "0.009 0.012 0.007", "LAK": "0.007 0.012 0.008", "HSE06": "0.011 0.013 0.007"}, "isotropic_coupling_MHz": {"r²SCAN": 267, "LAK": 209, "HSE06": 285}, "principal_values_MHz": {"r²SCAN": [248, 251, 303], "LAK": [188, 191, 249], "HSE06": [264, 267, 324]}}, {"nucleus": "¹¹⁵In of atom 23", "neighbours": "O at 2.12, 2.22, 2.23, 2.26, 2.31 and 2.31 Å; nearest metal Zn at 3.17 Å", "from_the_defect_Å": 4.57, "in_the_perfect_film": "O at 2.07, 2.15, 2.19, 2.23, 2.35 and 2.51 Å; nearest metal In at 3.12 Å", "moved_from_there_Å": 0.23, "spin_in_s,_p_and_d": {"r²SCAN": "0.005 0.002 0.001", "LAK": "0.005 0.002 0.001", "HSE06": "0.005 0.002 0.001"}, "isotropic_coupling_MHz": {"r²SCAN": 168, "LAK": 134, "HSE06": 152}, "principal_values_MHz": {"r²SCAN": [165, 165, 173], "LAK": [131, 132, 140], "HSE06": [149, 150, 158]}}, {"nucleus": "¹¹⁵In of atom 32", "neighbours": "O at 2.08, 2.08, 2.18, 2.18 and 2.55 Å; nearest metal Zn at 3.18 Å", "from_the_defect_Å": 4.01, "in_the_perfect_film": "O at 2.06, 2.07, 2.10, 2.14 and 2.47 Å; nearest metal Zn at 3.14 Å", "moved_from_there_Å": 0.6, "spin_in_s,_p_and_d": {"r²SCAN": "0.003 0.001 0.000", "LAK": "0.003 0.001 0.000", "HSE06": "0.003 0.001 0.000"}, "isotropic_coupling_MHz": {"r²SCAN": 101, "LAK": 83, "HSE06": 88}, "principal_values_MHz": {"r²SCAN": [100, 100, 104], "LAK": [82, 82, 86], "HSE06": [86, 86, 91]}}], "ESR_pattern's_standard_deviation_mT": {"whole": {"r²SCAN": 406.3, "LAK": 412.3, "HSE06": 443.8}, "without_the_nucleus_that_adds_most": {"r²SCAN": 39.9, "LAK": 31.2, "HSE06": 38.5}}, "run_times": ["r²SCAN single point with spin, and hyperfine couplings, in VASP (170 atoms): 3,368 s on 16 vCPUs (AMD EPYC).", "LAK single point with spin, and hyperfine couplings, in VASP (170 atoms): 3,194 s on 16 vCPUs (AMD EPYC).", "HSE06 single point with spin, and hyperfine couplings, in VASP (170 atoms): 4,236 s on 32 vCPUs (AMD EPYC)."]}